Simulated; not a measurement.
{"material": "amorphous SiO₂/largely crystalline HfO₂ with an oxide layer of 75% Sm and 25% Rb", "family": "dipole layers between amorphous silica and largely crystalline hafnia", "design": {"dopant": "Rb", "codopant": "Sm", "share": 75}, "added_cations_1e14_per_cm2": {"Rb": 1.81, "Sm": 5.44}, "method": "Learned potentials made this structure. NEP89 quenched the two films, and PET-MAD relaxed them, and then, with every mass set to 25 u, melted the middle of the stack at 5000 K, held it at 3200 K for 4.5 ps, cooled it to 1400 K in 9 ps and then to 100 K, and relaxed it. r²SCAN in our DFT code at 500 eV (PAW, Γ point, dipole correction) then relaxed it for up to 12 steps, towards 0.12 eV/Å. Atoms tagged 0 stayed where the potentials put them, and those tagged 2 moved as one body. The undoped stacks' and crystalline oxides' values were calculated beforehand in our DFT code, with the same PAW files. A threshold shift is the vacuum step of a blank, which is the same stack with a layer of HfO₂, less this stack's. The learned potential is poor for open 4f shells, so it melted Y in place of Sm, and only the DFT relaxation tells the two apart. There Sm is trivalent, with its 4f electrons held in the core, so their levels are left out of the gap.", "check_against_measurements": "This method missed its check: for six elements, differences between mean shifts were 0.32 V off, where 0.25 was allowed and predicting no change gives 0.44. That supports a large change's direction, and not its size. The other quantities are unchecked. No measured shift was compared for Rb. No measured shift was compared for Sm.", "limits": "There is no silicon channel, gate metal or fixed charge, and the layer was put at the interface by hand. The potentials have no explicit long-range electrostatics. PET-MAD's energies favour large dipoles more than r²SCAN's do, so it probably exaggerates differences between layers. The slab's free faces can set its gap. The melt's height is fixed by an assumed volume for each oxide, which the added thickness mostly repeats.", "note": "This is one small glass. Its step scatters from glass to glass by 0.6 to 1.2 V, depending on the layer, so only the mean of many is a prediction. A state's shares are as our DFT code divides it among the atoms, and another division would give other shares.", "caution": "Some of these results are doubtful; see the notes after them.", "zero_of_the_shifts": "The blank only adds HfO₂ to HfO₂, which should shift nothing, yet its vacuum step lies 0.26 ± 0.05 V from that of the stack with no layer, for an unknown cause. So the zero of these shifts is unsure by about that much, and those from the blank were mostly more negative than the measured ones.", "threshold_shift_of_all_cells_V": {"mean": -0.799, "standard_error": 0.088, "cells": 126, "mean_from_the_stack_with_no_layer": -0.53}, "r2SCAN": {"vacuum_step_hafnia_less_silica_eV": -0.589, "slab_gap_eV": 4.25, "highest_filled_state_shares": {"Si": 0.0, "O": 0.96, "Hf": 0.04, "Sm": 0.0, "Rb": 0.0}, "lowest_empty_state_shares": {"Si": 0.03, "O": 0.54, "Hf": 0.13, "Sm": 0.22, "Rb": 0.07}, "threshold_shift_V": -1.553, "largest_force_left_eV_per_angstrom": 0.087, "dopants": {"Rb": {"effective_coordination_number": 6.26, "oxygen_bond_angstrom": 3.003, "share_of_its_oxygens_on_Si": 0.67, "share_of_its_oxygens_on_Hf": 0.33}, "Sm": {"effective_coordination_number": 4.96, "oxygen_bond_angstrom": 2.304, "share_of_its_oxygens_on_Si": 0.64, "share_of_its_oxygens_on_Hf": 0.36}}, "Si_O_Si_bridges": 42, "oxygens_on_one_Si": 13, "O_O_bonds": 0}, "structure_from_the_learned_potentials": {"cell_angstrom": [10.5, 10.5, 29.0], "elements": "Si Si O O O Si O Si Si O O Si O O Si O O O O O O Si O O Si Si Si Si O O O Si O O O O Si O Si O O O O O Si O O O Si O O Si O Si O O Si O O O Si O Si O O O O O Si O Si O Hf O Hf O O O O O O O O O Hf Hf Hf Hf O O O O O O O Hf Hf Hf O O O O O Hf Hf O O O O Hf O Hf O O O Hf O Hf Hf O Hf O O Hf O O O O Hf Hf Hf O Hf O O O O O Hf O Hf O O O Sm O O Rb Sm O Rb O Sm Sm Sm Sm O O O O O O", "tags": "110100111011100001001011010000100110001000000011011111000101111100111011111111111121212121222112112221222221222212122122121212212121112121111222111111111111111111", "positions_angstrom": [[10.03, 5.887, 13.045], [5.67, 7.548, 9.352], [6.332, 1.3, 5.005], [4.112, 6.416, 13.735], [5.314, 8.679, 8.213], [4.929, 1.329, 5.859], [4.534, 1.896, 11.455], [7.905, 2.725, 9.946], [1.525, 10.206, 12.968], [9.841, 3.925, 6.732], [9.841, 5.435, 10.295], [8.604, 8.985, 15.505], [0.957, 3.377, 11.201], [1.359, 10.039, 5.252], [8.41, 9.022, 7.199], [3.289, 8.158, 5.432], [5.456, 6.79, 6.228], [9.241, 2.608, 10.842], [3.045, 9.826, 7.445], [9.927, 9.384, 6.77], [4.434, 6.555, 9.8], [8.284, 3.799, 7.194], [2.078, 1.448, 10.16], [0.505, 0.935, 13.053], [10.483, 0.13, 5.897], [9.524, 8.773, 12.438], [7.74, 1.018, 5.779], [6.879, 6.454, 6.923], [4.402, 2.863, 5.939], [0.426, 1.409, 6.767], [10.231, 0.597, 9.766], [3.821, 6.833, 6.211], [3.861, 0.31, 5.169], [6.946, 1.887, 12.769], [9.718, 4.712, 16.574], [8.003, 7.577, 6.594], [0.567, 2.962, 7.158], [3.082, 6.84, 7.689], [0.531, 2.092, 10.15], [7.867, 2.301, 6.766], [8.279, 9.181, 8.791], [9.19, 0.723, 5.026], [6.716, 6.516, 8.542], [3.444, 5.372, 5.585], [4.472, 10.071, 8.218], [1.948, 3.514, 6.584], [7.073, 9.514, 15.56], [4.223, 10.459, 9.769], [2.856, 9.693, 5.814], [9.187, 7.148, 12.289], [6.662, 3.461, 10.761], [3.339, 5.771, 8.88], [6.533, 7.897, 10.615], [5.802, 2.754, 12.061], [8.104, 3.951, 8.786], [0.556, 2.949, 8.776], [3.469, 4.04, 6.534], [0.65, 8.894, 12.277], [7.447, 10.14, 6.561], [9.053, 9.201, 13.917], [5.45, 5.478, 13.507], [2.892, 10.42, 12.059], [0.794, 4.932, 10.725], [0.976, 5.743, 12.208], [3.98, 4.497, 8.039], [5.157, 0.792, 7.392], [2.06, 5.404, 9.784], [7.645, 1.132, 9.578], [3.4, 0.884, 10.844], [7.414, 4.981, 6.498], [8.757, 10.405, 9.838], [8.716, 9.674, 11.336], [7.642, 6.352, 19.837], [2.525, 5.339, 20.168], [7.771, 1.248, 19.874], [2.215, 6.802, 15.883], [0.369, 7.817, 18.069], [8.191, 2.353, 18.2], [5.846, 7.856, 20.375], [8.498, 2.361, 15.129], [4.097, 5.098, 18.0], [9.685, 0.093, 19.637], [2.455, 9.568, 23.986], [6.13, 2.601, 20.116], [2.452, 2.883, 22.461], [0.247, 6.448, 16.495], [5.952, 8.132, 22.466], [9.235, 9.016, 18.452], [4.203, 6.729, 21.98], [0.17, 6.499, 14.387], [9.454, 9.564, 23.991], [7.702, 9.251, 22.174], [2.452, 1.507, 23.933], [9.505, 7.903, 20.296], [4.049, 2.656, 18.469], [4.205, 0.218, 23.558], [5.915, 9.171, 18.779], [9.527, 3.908, 18.515], [2.453, 6.758, 23.936], [0.703, 9.251, 22.171], [0.706, 6.73, 21.979], [8.987, 7.506, 16.075], [0.703, 4.001, 22.168], [5.953, 2.884, 22.461], [7.704, 0.217, 23.559], [2.45, 4.316, 23.987], [7.701, 6.731, 21.98], [2.455, 7.832, 20.284], [4.202, 1.48, 21.977], [7.703, 5.467, 23.559], [0.705, 1.479, 21.975], [9.453, 2.883, 22.46], [7.6, 4.932, 18.182], [5.954, 4.312, 23.99], [4.688, 0.056, 18.072], [4.202, 5.467, 23.562], [7.704, 1.479, 21.976], [2.46, 3.919, 18.794], [0.704, 5.467, 23.558], [9.453, 6.754, 23.934], [0.774, 1.34, 19.925], [4.203, 4.002, 22.173], [4.566, 7.706, 18.069], [9.453, 8.133, 22.465], [2.128, 9.403, 14.237], [4.206, 9.254, 22.169], [9.453, 1.503, 23.929], [5.835, 5.358, 19.948], [2.454, 8.134, 22.464], [4.178, 1.096, 19.757], [0.704, 0.218, 23.557], [7.534, 10.349, 18.336], [4.158, 6.604, 19.822], [2.358, 0.227, 19.614], [5.952, 9.561, 23.995], [5.946, 0.056, 20.29], [9.454, 4.314, 23.988], [2.406, 2.677, 20.402], [5.823, 3.802, 18.477], [7.59, 7.816, 18.467], [0.787, 6.692, 19.844], [5.954, 1.502, 23.928], [7.704, 4.002, 22.171], [5.95, 6.753, 23.936], [9.212, 2.284, 13.117], [9.446, 2.628, 20.356], [5.959, 5.488, 15.084], [5.933, 9.504, 12.808], [7.361, 1.119, 16.451], [0.778, 2.7, 18.374], [2.253, 9.872, 16.938], [6.216, 3.075, 16.645], [4.312, 6.441, 16.302], [7.734, 5.972, 10.756], [2.13, 7.287, 13.688], [7.767, 4.338, 15.667], [9.492, 5.381, 19.896], [6.583, 6.01, 12.539], [0.997, 5.341, 18.184], [9.433, 9.962, 16.547], [9.133, 4.589, 13.292], [5.134, 3.934, 12.982]]}, "structure_after_r2SCAN": {"cell_angstrom": [10.5, 10.5, 29.0], "elements": "Si Si O O O Si O Si Si O O Si O O Si O O O O O O Si O O Si Si Si Si O O O Si O O O O Si O Si O O O O O Si O O O Si O O Si O Si O O Si O O O Si O Si O O O O O Si O Si O Hf O Hf O O O O O O O O O Hf Hf Hf Hf O O O O O O O Hf Hf Hf O O O O O Hf Hf O O O O Hf O Hf O O O Hf O Hf Hf O Hf O O Hf O O O O Hf Hf Hf O Hf O O O O O Hf O Hf O O O Sm O O Rb Sm O Rb O Sm Sm Sm Sm O O O O O O", "tags": "110100111011100001001011010000100110001000000011011111000101111100111011111111111121212121222112112221222221222212122122121212212121112121111222111111111111111111", "positions_angstrom": [[10.18, 5.93, 13.073], [5.691, 7.571, 9.362], [6.332, 1.3, 5.005], [4.322, 6.458, 13.63], [5.314, 8.679, 8.213], [4.929, 1.329, 5.859], [4.571, 1.951, 11.442], [7.95, 2.707, 9.942], [1.645, 10.264, 13.002], [9.841, 3.925, 6.732], [9.966, 5.45, 10.232], [8.711, 8.922, 15.558], [1.004, 3.376, 11.208], [1.359, 10.039, 5.252], [8.41, 9.022, 7.199], [3.289, 8.158, 5.432], [5.456, 6.79, 6.228], [9.313, 2.616, 10.79], [3.045, 9.826, 7.445], [9.927, 9.384, 6.77], [4.466, 6.564, 9.793], [8.284, 3.799, 7.194], [2.109, 1.46, 10.172], [0.66, 1.006, 13.064], [10.483, 0.13, 5.897], [9.611, 8.809, 12.478], [7.74, 1.018, 5.779], [6.879, 6.454, 6.923], [4.402, 2.863, 5.939], [0.426, 1.409, 6.767], [10.275, 0.582, 9.76], [3.821, 6.833, 6.211], [3.861, 0.31, 5.169], [6.975, 1.808, 12.779], [10.118, 4.763, 16.665], [8.003, 7.577, 6.594], [0.567, 2.962, 7.158], [3.082, 6.84, 7.689], [0.555, 2.097, 10.152], [7.867, 2.301, 6.766], [8.279, 9.181, 8.791], [9.19, 0.723, 5.026], [6.716, 6.516, 8.542], [3.444, 5.372, 5.585], [4.472, 10.071, 8.218], [1.948, 3.514, 6.584], [7.174, 9.435, 15.723], [4.248, 10.489, 9.756], [2.856, 9.693, 5.814], [9.339, 7.182, 12.323], [6.736, 3.429, 10.79], [3.377, 5.779, 8.877], [6.546, 7.951, 10.613], [5.869, 2.734, 12.083], [8.104, 3.951, 8.786], [0.556, 2.949, 8.776], [3.469, 4.04, 6.534], [0.734, 8.977, 12.324], [7.447, 10.14, 6.561], [9.072, 9.244, 13.935], [5.63, 5.488, 13.498], [2.988, 10.434, 12.056], [0.88, 4.927, 10.728], [1.078, 5.754, 12.182], [3.98, 4.497, 8.039], [5.157, 0.792, 7.392], [2.131, 5.382, 9.784], [7.691, 1.117, 9.587], [3.449, 0.918, 10.842], [7.414, 4.981, 6.498], [8.804, 10.388, 9.844], [8.793, 9.664, 11.343], [7.99, 6.533, 19.875], [2.86, 5.503, 20.256], [8.11, 1.416, 19.924], [2.449, 6.948, 15.856], [0.639, 7.96, 18.05], [8.375, 2.566, 18.264], [6.204, 8.019, 20.404], [8.606, 2.453, 15.192], [4.437, 5.332, 18.109], [10.073, 0.287, 19.652], [2.806, 9.721, 24.02], [6.44, 2.747, 20.187], [2.804, 3.036, 22.494], [0.522, 6.556, 16.515], [6.303, 8.285, 22.5], [9.577, 9.201, 18.515], [4.554, 6.882, 22.014], [0.386, 6.488, 14.403], [9.805, 9.717, 24.024], [8.054, 9.404, 22.207], [2.803, 1.66, 23.966], [9.847, 8.068, 20.328], [4.385, 2.875, 18.522], [4.556, 0.371, 23.591], [6.273, 9.336, 18.809], [9.816, 4.028, 18.584], [2.804, 6.911, 23.969], [1.054, 9.404, 22.204], [1.057, 6.883, 22.013], [9.12, 7.393, 15.978], [1.054, 4.154, 22.201], [6.304, 3.037, 22.494], [8.055, 0.37, 23.592], [2.802, 4.469, 24.02], [8.053, 6.884, 22.013], [2.789, 8.004, 20.3], [4.553, 1.633, 22.01], [8.055, 5.62, 23.593], [1.057, 1.632, 22.008], [9.804, 3.036, 22.494], [7.936, 5.139, 18.233], [6.306, 4.465, 24.023], [5.214, 0.37, 18.01], [4.554, 5.62, 23.595], [8.056, 1.632, 22.009], [2.792, 4.125, 18.853], [1.055, 5.62, 23.592], [9.805, 6.907, 23.967], [1.162, 1.509, 19.958], [4.555, 4.155, 22.206], [4.854, 7.96, 18.144], [9.804, 8.286, 22.498], [2.261, 9.506, 14.28], [4.558, 9.407, 22.203], [9.804, 1.656, 23.962], [6.187, 5.535, 20.02], [2.806, 8.287, 22.497], [4.552, 1.302, 19.776], [1.055, 0.371, 23.59], [7.911, 10.516, 18.417], [4.497, 6.781, 19.872], [2.748, 0.415, 19.561], [6.304, 9.714, 24.028], [6.262, 0.198, 20.33], [9.805, 4.467, 24.021], [2.764, 2.832, 20.441], [6.164, 3.996, 18.563], [7.932, 7.991, 18.497], [1.133, 6.864, 19.861], [6.306, 1.655, 23.961], [8.055, 4.155, 22.204], [6.302, 6.906, 23.969], [9.307, 2.287, 13.154], [9.778, 2.78, 20.382], [6.148, 5.589, 15.054], [6.074, 9.481, 12.837], [7.331, 1.237, 16.516], [1.11, 2.892, 18.438], [2.654, 9.975, 16.965], [6.414, 3.349, 16.698], [4.599, 6.656, 16.322], [7.843, 5.96, 10.68], [2.334, 7.351, 13.603], [8.076, 4.57, 15.703], [9.85, 5.548, 19.911], [6.78, 5.986, 12.54], [1.413, 5.567, 18.203], [9.643, 9.864, 16.528], [9.275, 4.641, 13.321], [5.279, 3.936, 13.022]]}, "notes_on_the_results": {"known_limit": "Where our DFT code holds a lanthanide's 4f shell in the core, it uses pslibrary's PAW files with an added f projector. That projector was set by agreement with VASP, so a repeat in VASP isn't wholly independent. "}, "run_times": ["melt and quench of 2 cells with the learned potential PET-MAD, 64 runs (162 atoms): 2,104 to 6,999 s each on 4 vCPUs (AMD EPYC, Intel Xeon).", "r²SCAN relaxation in our DFT code, 127 runs (162 atoms): 196 to 1,359 s each on 16 vCPUs (AMD EPYC, Intel Xeon).", "HSE06 single point in our DFT code, 4 runs (162 atoms): 490 to 1,117 s each on 16 vCPUs (AMD EPYC, Intel Xeon)."]}